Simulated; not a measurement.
{"formula": "RbSbB2O6", "space_group": "Pmn2_1", "property": "Pockels effect", "method": {"name": "r²SCAN perturbation theory for χ⁽²⁾, the Raman tensors, the Born charges and the vibrations at Γ, in a clamped cell at 0 K and at low optical frequency", "program": "The DFT code, with our own scripts for combining those by Veithen, Gonze and Ghosez's formula", "known_error": "In our tests of χ⁽²⁾, from which the electrons' part follows, on 17 crystals with gaps over 1.5 eV in r²SCAN, a main entry was typically 15% from the one measured with infrared light and at worst 3 times it, in NaNO₂, and small entries were far rougher."}, "notes": ["The electrons' response keeps r²SCAN's own gap, which is about 3.7 eV on its k-mesh, though a mesh can miss the band edges. The electrons' part of r doesn't rest on the vibrations, and is given for its own best directions.", "The values leave out spin–orbit coupling.", "The remaining notes are on the crystal's structure and ground state.", "The gap in r²SCAN is typically 20 to 30% too narrow, by our tests."], "caution": "The crystal's structure or ground state is in some doubt; see the notes after the results.", "values": {"largest_r_pm_per_V": null, "largest_n3r_pm_per_V": null, "largest_n3r_over_the_permittivity_along_the_field_pm_per_V": null, "largest_electrons_part_pm_per_V": 0.76, "refractive_indices_for_light_polarised": {"along a": 1.683, "along b": 1.627, "along c": 1.693}}, "structure": {"cell": {"a": 7.381, "b": 3.837, "c": 9.429}, "sites": [["Rb", "2a", 0, 0.0619, 0], ["Sb", "2a", 0, 0.3762, 0.4045], ["B", "4b", 0.1698, 0.5181, 0.6858], ["O", "2a", 0, 0.5459, 0.7502], ["O", "2a", 0, 0.8769, 0.4064], ["O", "4b", 0.1852, 0.356, 0.2561], ["O", "4b", 0.1928, 0.3862, 0.5527]], "relaxed_in": "r²SCAN", "starting_structure": "a calculated one from the Materials Cloud three-dimensional crystals database, as copied in the data set Massive Atomic Diversity"}, "ground_state": {"method": "r²SCAN", "program": "dft", "energy_above_hull_meV_per_atom": 25, "magnetic_order": "none"}, "notes_on_the_results": {"notes": ["No r is given. A vibration at Γ is imaginary, at 58i cm⁻¹, so in r²SCAN the crystal would distort, unless zero-point motion or heat holds it. The ions' response is given only at a minimum. That vibration's kinetic energy is 70% O, 16% Rb and 10% B. Moving the atoms along the vibration at 58i cm⁻¹ would lower the space group to P2_1.", "The remaining notes are on the crystal's structure and ground state.", "The crystal lies 25 meV per atom above another structure of this formula, a measured one (COD 7224085) in space group Cc."]}, "run_times": {"this_property": ["r²SCAN DFPT Raman tensors and χ⁽²⁾ with their ground state (20 atoms, 24 k-points, 54-point k-mesh for the density and further k-points of its own for the field's response): 52 s on 16 vCPUs (AMD EPYC).", "r²SCAN DFPT Γ-point phonons, permittivity and Born charges with their ground state (20 atoms, 36 k-points, further k-points of its own for the field's response): 1.8 min on 4 vCPUs (AMD EPYC 9R45).", "Together these used 21 vCPU-minutes."]}}